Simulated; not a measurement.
{"fragment": "AlH(Me-amd)", "formula": "AlC4H10N2", "abbreviations": {"Me-amd": "N,N'-dimethylacetamidinate, C4H9N2"}, "face": "NiAl(100)", "about": "Part of a network of reactions for the thermal atomic layer deposition of NiAl on itself. The slab was cut from the crystal at rev-vdW-DF2's lattice (a = 2.881 Å), and is 8.6 Å thick, with its lowest 57% of atoms held and Al outermost. In rev-vdW-DF2 its surface energy is 26% above that of the lowest face that was tried, (110), at chemical potentials midway between those of the film's equilibria with its two neighbouring solids. In rev-vdW-DF2's tests of this slab with Cl, CO and an adatom, a finer k-mesh than the energies' moved an energy of adsorption by up to 0.02 eV (1.4%), a wider cell (where the site was the same) by 0.007 eV (0.4%), and more held layers by 0.03 eV (1.9%), where the percentages are of those energies' mean size.", "method": "Plane-wave PAW DFT. rev-vdW-DF2 made the structures and vibrations, from starts that learned potentials proposed, and r²SCAN+rVV10, optB88-vdW and RPBE are single points on those structures. optB88-vdW is close kin to rev-vdW-DF2, so their agreement shows little, and RPBE has no dispersion, so it binds large fragments too weakly. A star marks what is adsorbed. Each fragment is alone in its cell on a clean face, where a film that grows is crowded and rough. Energies are electronic, with no zero-point energy unless they say so. The slab is Al48Ni36, with its lowest 48 atoms held, in a cell of 1.00 nm² by 25 Å, with a dipole correction. Its k-mesh is 2×2 shifted for structures and 3×3 shifted for energies, which are extrapolated from a Gaussian smearing of 0.2 eV. Each energy had a search for lower electronic states. rev-vdW-DF2's also tested for a magnet, and the other methods have spin only where it found one. Free molecules and solids were relaxed in rev-vdW-DF2 too, in cells and meshes of their own, and each method has one cutoff for them and the slab. Atoms count as bonded within 1.22 times the sum of their covalent radii plus 0.1 Å, and hollows of different stacking aren't told apart. Wavenumbers are with the slab held still, so by the reduced mass the stretch of a bond to one of its atoms is too low, by up to about half where that atom is much the lighter.", "search": "The learned potential PET-MAD relaxed 112 starts, which were made by docking it at random sites. It then tried 96 changes to the lowest. Another learned potential relaxed 144 more starts. DFT relaxed 3 of the proposed structures.", "known_errors": ["Against 9 binding energies of H, O and small molecules on Ru, Rh and Ir, derived from measurements, the mean absolute error was 0.33 eV (29% of the mean size) in rev-vdW-DF2, 0.49 (43%) in r²SCAN+rVV10, 0.33 (29%) in optB88-vdW and 0.29 (25%) in RPBE. In rev-vdW-DF2, all of them were too strong. RPBE's error is mostly that of NH₃ and two alkanes, which it binds too weakly or not at all. In rev-vdW-DF2, 7 differences between them of over 0.2 eV (0.61 on average) were 25% off, and 100% had the right sign. So rev-vdW-DF2 missed our pass mark (0.2 eV and 25%, with differences under 50% off and 85% right in sign). Trends between faces are barely tested. No measured case had a halogen, a precursor or a large ligand, or was on Mo or a compound.", "In all 26 whole reactions that were checked against tabulated enthalpies (of metal halides, carbonyls and RuO₄), all four methods put the way from the gaseous precursor to the film too far uphill, by a mean 1.6 to 1.9 eV a molecule (47% to 57% of the mean size). Their spread doesn't show this error, and how it's shared among the steps is unknown.", "A random 75 early fragments were searched again, about three times as hard and from another seed. In rev-vdW-DF2 that found a state over 0.1 eV lower (3% of a mean formation energy) in 6 of them, by at most 0.8 eV. The larger ones among them had had about 50 to 65 starts on PET-MAD, where later ones have 112."], "first_starts_that_became_something_else_on_PET-MAD": {"Al(Me-amd)* + H*": 5}, "formation_energy_eV": {"reaction": "Al(solid) + 4 CH4(g) + 2 NH3(g) → AlH(Me-amd)* + 6 H2(g)", "rev-vdW-DF2": 1.05, "r²SCAN+rVV10": 1.51, "optB88-vdW": 0.68, "RPBE": 3.42, "range": "2.74 eV, 165% of their mean size (0.83 eV without RPBE)", "signs": "agree"}, "in_rev-vdW-DF2": {"bonded": "Al to 3 Al; N to 1 Al (×2); C to 1 Al", "bonds_to_the_slab_Å": {"Al1–Al(s)": [2.52, 3.15, 3.16], "N6–Al(s)": [1.99], "C7–Al(s)": [2.04], "N12–Al(s)": [1.99]}, "own_bonds_Å": {"Al1–N6": 1.97, "C2–N6": 1.48, "Al1–C7": 2.52, "N6–C7": 1.56, "C7–C8": 1.52, "Al1–N12": 1.97, "C7–N12": 1.56, "N12–C13": 1.48, "Al1–H17": 1.6}, "bader_charge_e": "not given, as its basins were doubtful", "work_function_eV": {"clean": 4.22, "with_it": 3.89}, "largest_move_of_a_slab_atom_Å": 0.17, "poses_and_their_eV_above_it_on_the_structures_mesh": [["Al to 3 Al; N to 1 Al (×2); C to 1 Al", 0.0], ["Al to 4 Al; N to 2 Al; C to 1 Al; N to 1 Al", 0.24], ["Al to 4 Al and 1 Ni; N to 2 Al; C to 1 Al; N to 1 Al; H to 1 Al", 0.31]], "structure_Å": "Al1 0.00 0.00 2.30; C2 2.19 -1.87 2.95; H3 1.56 -2.77 2.89; H4 3.23 -2.19 2.76; H5 2.12 -1.47 3.97; N6 1.71 -0.90 1.93; C7 2.43 0.48 1.87; C8 3.42 0.67 3.01; H9 2.98 0.58 4.02; H10 4.23 -0.07 2.93; H11 3.89 1.66 2.93; N12 1.25 1.48 1.93; C13 1.33 2.56 2.94; H14 1.41 2.17 3.97; H15 2.17 3.25 2.75; H16 0.40 3.15 2.89; H17 -0.43 -0.08 3.85; Al(s) 0.81 2.10 0.09; Al(s) -0.97 -0.19 -0.01; Al(s) 1.55 -1.64 0.10; Al(s) 3.24 0.63 0.00"}, "run_times": ["a search for a fragment's poses with the learned potential PET-MAD (101 atoms): 821 s on 16 vCPUs (Intel Xeon).", "relaxations with a learned potential, and not DFT (101 atoms): 26 s on one shared H100.", "rev-vdW-DF2 relaxation of a slab, 4 runs (84 to 101 atoms): 53 to 156 s each on 16 vCPUs (AMD EPYC, Intel Xeon).", "rev-vdW-DF2 single point on a slab, with a search for lower electronic states, 3 runs (84 to 101 atoms): 25 to 516 s each on 16 vCPUs (AMD EPYC, Intel Xeon).", "r²SCAN+rVV10 single point on a slab, with a search for lower electronic states, 2 runs (84 to 101 atoms): 159 to 214 s each on 16 vCPUs (AMD EPYC, Intel Xeon).", "optB88-vdW single point on a slab, with a search for lower electronic states, 2 runs (84 to 101 atoms): 31 to 37 s each on 16 vCPUs (AMD EPYC).", "RPBE single point on a slab, with a search for lower electronic states, 2 runs (84 to 101 atoms): 58 to 64 s each on 16 vCPUs (Intel Xeon).", "rev-vdW-DF2 force constants of an adsorbate by finite differences in the DFT code, 3 runs (101 atoms): 478 to 1,449 s each on 16 vCPUs (Intel Xeon)."]}